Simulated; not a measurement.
{"formula": "Ba3PbFe2O9", "space_group": "P-3m1", "property": "band gap", "method": {"name": "HSE06, without phonons or spin–orbit coupling", "program": "dft", "known_error": "In our tests HSE06 and r²SCAN disagreed on which magnets are half-metals, as on Co₂MnSi and Co₂FeSi, and we have no test of one spin's gap against measurement."}, "notes": ["HSE06 exaggerates a metal's splitting of the spins, and can make a half-metal of one that really has no such gap, or no moments.", "The calculation keeps the crystal's symmetry, so it could miss a gap that needs orbitals or charges to order, or atoms to pair.", "The remaining notes are on the crystal's structure and ground state.", "r²SCAN+U can choose the wrong magnetic order, or give one to a crystal that really has none."], "caution": "The crystal's structure or ground state is in some doubt; see the notes after the results.", "values": {"band_gap_eV": 0.0, "gap_of_one_spin_eV": 2.2, "sizes_of_the_largest_moments_within_atomic_spheres_μB": {"Fe": 3.61}}, "structure": {"cell": {"a": 5.747, "c": 7.048}, "sites": [["Ba", "1a", 0, 0, 0], ["Ba", "2d", "1/3", "2/3", 0.3266], ["Pb", "1b", 0, 0, 0.5], ["Fe", "2d", "1/3", "2/3", 0.8408], ["O", "3e", 0.5, 0, 0], ["O", "6i", 0.1746, 0.8254, 0.6794]], "relaxed_in": "r²SCAN+U (U = 2.5 eV on Fe)", "starting_structure": "a calculated one from the Alexandria database"}, "ground_state": {"method": "r²SCAN+U", "program": "dft", "energy_above_hull_meV_per_atom": 48, "band_gap_eV": 0.0, "band_gap_with_spin_orbit_eV": 0.0, "magnetic_order": "ferromagnetic", "kind_of_order_is_decided_in_this_method": false}, "notes_on_the_results": {"notes": ["It is a half-metal in HSE06: the minority spin has a gap of 2.20 eV, with the Fermi level about 0.6 eV above the gap's lower edge.", "In r²SCAN+U it is a half-metal too.", "The remaining notes are on the crystal's structure and ground state.", "The magnetic order is undecided, since the lowest states are too close to rank with confidence.", "The Fe ions lie on a symmetry axis and, by a rough count from the net moment, may have their d level partly filled, and no run started from a Jahn–Teller distortion that alternates from ion to ion. So r²SCAN+U could have missed a gap that needs such a distortion, or an order of the orbitals or charges.", "The crystal comes out as a metal with its U, which suits insulators: a U favours moments, and an order of charges or orbitals that would open a gap can be missed."]}, "run_times": {"this_property": ["HSE06 single point with band energies, 2 runs (15 atoms, 100 k-points, bands at 8 k-points, spin-polarised): 90 to 91 s each on 16 vCPUs (AMD EPYC).", "PBEsol+U single point, 6 runs (15 atoms, 18 k-points, spin-polarised): 8 to 14 s each on 4 vCPUs (AMD EPYC), summing to 72 s.", "PBEsol+U search for the lowest filling of the orbitals (15 atoms, 18 k-points, spin-polarised, light settings): 7 s on 4 vCPUs (AMD EPYC).", "Together these used 54 vCPU-minutes."]}}